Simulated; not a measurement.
{"formula": "Bi2ScCrO6", "space_group": "P2_1/c", "property": "band gap", "method": {"name": "HSE06, without phonons or spin–orbit coupling, but for the values that name the coupling", "program": "dft", "known_error": "In our tests on 44 magnetic insulators of 3d metals, HSE06 missed the measured gap, mostly an edge of absorption, by 0.7 eV on average, and was usually too wide."}, "notes": ["Excitations within a partly filled d shell can absorb light far below this gap.", "That is with the moments along c, and is only an estimate, since a magnet's band edges may be other states in the two methods.", "Coordinates of k are in the reciprocal axes of the conventional cell.", "The remaining notes are on the crystal's structure and ground state.", "r²SCAN+U can choose the wrong magnetic order, or give one to a crystal that really has none."], "values": {"band_gap_eV": 3.38, "gap_type": "indirect", "valence_top_at": "zone-boundary point k = (0, 0.5, 0)", "conduction_bottom_at": "Γ", "least_direct_gap_eV": 3.77, "least_direct_gap_at": "Γ", "band_gap_with_spin_orbit_eV": 2.96, "sizes_of_the_largest_moments_within_atomic_spheres_μB": {"Cr": 2.47}}, "structure": {"cell": {"a": 5.471, "b": 5.72, "c": 9.595, "beta": 124.7}, "sites": [["Bi", "4e", 0.2582, 0.0453, 0.7492], ["Sc", "2a", 0, 0, 0], ["Cr", "2d", 0.5, 0, 0.5], ["O", "4e", 0.1552, 0.0291, 0.2568], ["O", "4e", 0.2451, 0.6906, 0.0476], ["O", "4e", 0.364, 0.2029, 0.0489]], "relaxed_in": "r²SCAN+U (U = 1 eV on Cr)", "starting_structure": "a calculated one from the Alexandria database"}, "ground_state": {"method": "r²SCAN+U", "program": "dft", "energy_above_hull_meV_per_atom": 34, "band_gap_eV": 2.57, "band_gap_with_spin_orbit_eV": 2.15, "magnetic_order": "antiferromagnetic"}, "notes_on_the_results": {"notes": ["The gap with spin–orbit coupling is HSE06's, less the 0.42 eV that the coupling takes from the gap in r²SCAN+U on this structure."]}, "run_times": {"this_property": ["HSE06 single point with band energies (20 atoms, 36 k-points, bands at 8 k-points, spin-polarised): 93 s on 16 vCPUs (AMD EPYC)."]}}